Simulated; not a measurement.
{"formula": "BaMgBiF", "space_group": "P4/nmm", "property": "surface energy and band edges", "of": {"face": "(1 0 2)", "termination": "MgF, with Bi at 0.44 Å beneath it as cut"}, "method": {"name": "r²SCAN+rVV10 on a slab, with HSE06 for the band edges that are marked so", "program": "dft", "known_error": "In our tests on ten faces, ionisation energies were on average 0.4 eV off in HSE06 and 0.8 in r²SCAN, and up to 1.1 and 1.7 too low (MgO), and seven faces' affinities 0.3 and 0.4 eV off on average, and up to 0.9 and 1.2; the surface energy is untested."}, "notes": ["The band edges are the crystal's own, and leave out the face's states in the gap.", "The cut breaks 6.4 Ba–Bi (3.74 Å), 3.2 Ba–F (2.67 Å) and 3.2 Mg–Bi (2.94 Å) bonds per nm², besides 3.2 Mg–Mg (3.29 Å) contacts, for the two new faces together.", "The slab is bare and stoichiometric. A learned potential (PET-OMat) chose its cut and starting positions, from which r²SCAN+rVV10 relaxed it, with its middle held. A reconstruction may have been missed.", "The remaining notes are on the crystal's structure and ground state.", "Without spin–orbit coupling, the gap in r²SCAN+rVV10 of a compound of Pb, Bi or Po can be far wider than the real one, as it is in PbTe and Bi₂Te₃.", "With spin–orbit coupling a gap in r²SCAN+rVV10 is usually too narrow, so it needn't be nearer the real one than the gap without."], "caution": "Some of these results are doubtful; see the notes after them.", "values": {"surface_energy_J_per_m2": 0.56, "ionisation_energy_eV": 3.73, "electron_affinity_eV": 2.38, "ionisation_energy_hse06_eV": 3.81, "electron_affinity_hse06_eV": 2.31, "gap_at_face_eV": 1.07, "filled_surface_states_above_valence_top_eV": 0.27, "tensile_surface_stress_averaged_over_directions_N_per_m": 0.5, "outer_atoms_move_out_from_slab_middle_A": {"Mg": -0.15, "F": -0.17}}, "structure": {"origin_choice": 2, "cell": {"a": 4.656, "c": 9.748}, "sites": [["Ba", "2c", 0.25, 0.25, 0.3655], ["Mg", "2a", 0.75, 0.25, 0], ["Bi", "2c", 0.25, 0.25, 0.8156], ["F", "2b", 0.75, 0.25, 0.5]], "relaxed_in": "r²SCAN+rVV10", "starting_structure": "a calculated one, made by putting other elements into a structure from the Materials Project or the Crystallography Open Database and relaxing it with the learned potential PET-OMat", "slab": {"atoms": 48, "thickness_A": 20.2, "surface_cell": {"a": 4.66, "b": 13.48, "gamma": 90.0}}}, "ground_state": {"method": "r²SCAN+rVV10", "program": "dft", "energy_above_hull_meV_per_atom": 0, "magnetic_order": "none"}, "notes_on_the_results": {"notes": ["Those differ slightly, which adds to the error of any difference between the runs, and can by itself fail a check.", "The values leave out spin–orbit coupling, which takes the crystal's gap from 1.35 to 0.79 eV, and can move both band edges."]}, "run_times": {"this_property": ["The learned potential PET-OMat, first guess at the structure, which DFT may not use (8 atoms): 7 s on 4 vCPUs (AMD EPYC).", "The learned potential PET-OMat, screening and relaxations of candidate slabs, 4 runs (at most 128 atoms): from 25 s (1 face) to 3.3 min (12 faces) on 16 vCPUs (AMD EPYC), summing to 5.2 min.", "r²SCAN+rVV10 relaxation in a fixed cell, 8 runs (8 k-points, cell with vacuum): from 18 s (24 atoms, 5 steps) to 49 s (40 atoms, 6 steps) on 16 vCPUs (AMD EPYC), summing to 4.2 min.", "r²SCAN+rVV10 single point, 9 runs: from 13 s (24 atoms, 10 k-points, cell with vacuum) to 30 s (48 atoms, 10 k-points, cell with vacuum) on 16 vCPUs (AMD EPYC), summing to 2.9 min.", "r²SCAN+rVV10 single point, 8 runs: from 8 s (8 atoms, 90 k-points) to 33 s (24 atoms, 6 k-points, cell with vacuum) on 4 vCPUs (AMD EPYC), summing to 2.5 min.", "r²SCAN+rVV10 single point with band energies, 4 runs (bands at 18 k-points, cell with vacuum): from 32 s (40 atoms, 15 k-points) to 70 s (40 atoms, 10 k-points) on 16 vCPUs (AMD EPYC), summing to 3.3 min.", "r²SCAN+rVV10 single point with band energies, 2 runs (8 atoms, bands at 1 k-point): 7 s (75 k-points) and 8 s (64 k-points) on 4 vCPUs (AMD EPYC).", "HSE06 single point (8 atoms, 64 k-points): 16 s on 16 vCPUs (AMD EPYC).", "HSE06 single point, 4 runs (cell with vacuum): from 28 s to 47 s (both of those: 24 atoms, 6 k-points) on 16 vCPUs (AMD EPYC), summing to 2.4 min.", "r²SCAN+rVV10 single point, 2 runs (48 atoms, cell with vacuum): 2.2 min (16 k-points) and 3.8 min (81 k-points) on 16 vCPUs (AMD EPYC).", "Together these used 6.7 vCPU-hours.", "These runs were for 5 cuts of its faces together."]}}